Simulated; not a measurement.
{"formula": "Li4BeO3", "space_group": "Cc", "property": "spin–orbit splittings at the band edges", "method": {"name": "r²SCAN with spin–orbit coupling", "program": "dft", "known_error": "In our tests on 11 semiconductors with no atom heavier than tellurium, r²SCAN's split-off energies were typically 5% under the measured ones (in Carrier and Wei, arXiv:cond-mat/0403409), while its gaps are usually too narrow, and its spin splittings have had only one test against measurement (Sakano et al., arXiv:1205.3005)."}, "notes": ["The bands, and so the gap, were made self-consistent with spin–orbit coupling, with no atom moved.", "Coordinates of k are in the reciprocal axes of the conventional cell.", "The remaining notes are on the crystal's structure and ground state.", "Another structure of this formula, one from our own calculations in space group P-1, lies 24 meV per atom below the crystal.", "The gap in r²SCAN is typically 20 to 30% too narrow, by our tests."], "structure": {"cell": {"a": 9.499, "b": 4.715, "c": 6.647, "beta": 112.78}, "sites": [["Li", "4a", 0, 0.1498, 0], ["Li", "4a", 0.0825, 0.2703, 0.714], ["Li", "4a", 0.2143, 0.1982, 0.4601], ["Li", "4a", 0.4096, 0.1663, 0.8197], ["Be", "4a", 0.2489, 0.3357, 0.119], ["O", "4a", 0.0969, 0.4906, 0.9754], ["O", "4a", 0.2264, 0.0381, 0.2018], ["O", "4a", 0.4035, 0.4831, 0.1707]], "relaxed_in": "r²SCAN", "starting_structure": "a calculated one from the Alexandria database"}, "values": {"r²SCAN_gap_without_the_coupling_eV": 5.33, "r²SCAN_gap_with_the_coupling_eV": 5.33, "valence_top_at": "near k = (0.4, 0.43, 0.31)", "conduction_bottom_at": "Γ", "valence_spin_splitting_meV": 3, "conduction_spin_splitting_meV": 0, "conduction_spin_splitting_coefficient_α_eV_Å": "under 0.05"}, "ground_state": {"method": "r²SCAN", "program": "dft", "energy_above_hull_meV_per_atom": 29, "magnetic_order": "none"}, "notes_on_the_results": {"notes": ["Without the coupling, neither edge is a threefold level that lies clear of the other bands, so no split-off energy is given.", "Spins at the valence edge: the band's two branches lie 2.5 meV apart. The edge is a valley away from the k-points at which time reversal makes them meet, so it has no linear coefficient.", "Spins at the conduction edge: the band's two branches lie within 1 meV of each other. Near Γ they have no splitting that is linear in k, or one with a coefficient under 0.05 eV Å."]}, "run_times": {"this_property": ["r²SCAN+SOC single point with band energies (16 atoms, 72 k-points, with a search for the band edges over many further k-points): 14 s on 16 vCPUs (AMD EPYC)."]}}